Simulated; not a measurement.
{"formula": "Ta2Nb3", "space_group": "Fmmm", "property": "plasma frequency and Fermi velocity", "method": {"name": "r²SCAN", "program": "The DFT code and BoltzTraP2 26.3.1", "known_error": "In our tests on 28 metals, its plasma frequencies missed the measured ones by 13% in the median and were mostly too high, most of all in the magnets Fe and FeSn, at 1.7 and 2.6 times the measured."}, "notes": ["BoltzTraP2 interpolated the bands from 2645 irreducible k-points. The sums over the Fermi surface are at 300 K, without spin–orbit coupling. The plasma frequency is Drude's, unscreened. All electrons are taken to have one mean free path λ, which isn't calculated. Correlations that make electrons heavier are left out."], "structure": {"cell": {"a": 3.305, "b": 4.662, "c": 23.418}, "sites": [["Ta", "8i", 0, 0, 0.2003], ["Nb", "4a", 0, 0, 0], ["Nb", "8i", 0, 0, 0.3996]], "relaxed_in": "r²SCAN", "starting_structure": "a calculated one, made by putting other elements into a structure from the Materials Project or the Crystallography Open Database and relaxing it with the learned potential PET-OMat"}, "values": {"plasma_frequency_eV": 7.81, "rms_fermi_velocity_1e5_m_per_s": 5.62, "resistivity_times_mean_free_path_1e-16_ohm_m2": 4.87, "lowest_plasma_frequency_eV": 7.19, "highest_plasma_frequency_eV": 8.72, "resistivity_times_mean_free_path_along_best_axis_1e-16_ohm_m2": 3.82, "resistivity_times_mean_free_path_along_worst_axis_1e-16_ohm_m2": 5.96}, "ground_state": {"method": "r²SCAN", "program": "dft", "energy_above_hull_meV_per_atom": 3, "magnetic_order": "none"}, "notes_on_the_results": {"notes": ["The plasma frequency is 8.72 eV along a, 7.42 along b and 7.19 along c, with a root mean square of 7.81.", "The resistivity times λ is 3.82 × 10⁻¹⁶ Ω m² along a, 5.37 along b and 5.96 along c, with a harmonic mean of 4.87."]}, "run_times": {"this_property": ["r²SCAN single point with band energies, 5 runs (5 atoms, 567 k-points): from 15 s (bands at 320 k-points) to 28 s (bands at 388 k-points) on 4 vCPUs (AMD EPYC), summing to 1.9 min.", "r²SCAN single point with band energies, 3 runs (5 atoms, 567 k-points): from 14 s (bands at 1,323 k-points) to 23 s (bands at 1,013 k-points) on 16 vCPUs (AMD EPYC), summing to 51 s.", "BoltzTraP2, band interpolation and Boltzmann transport, 4 runs (5 atoms, 8 bands): from 14 s (154 irreducible k-points) to 40 s (2,645 irreducible k-points) on 4 vCPUs (AMD EPYC), summing to 84 s.", "Together these used 27 vCPU-minutes."]}}